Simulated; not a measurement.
{"formula": "Na2CeS3", "space_group": "C2/m", "property": "electric field gradients and quadrupole couplings", "method": {"name": "r²SCAN", "program": "dft", "known_error": "In our tests on 74 crystals, 83 quadrupole couplings of various elements lay typically 10% from the measured ones, and within 25% four times in five, though small ones can be far off."}, "notes": ["The gradients are for atoms at rest. Vzz is the tensor's principal value of largest size. A coupling is the size of eQVzz/h, for the isotope's tabulated quadrupole moment Q (Stone, IAEA, INDC(NDS)-0833, 2021). A site's number counts its element's sites in the structure's order.", "Spin–orbit coupling is left out, which can move the gradients at and beside Ce. In our tests it moved some heavy elements' by next to nothing, and Bi's in Bi₂Se₃ by over half.", "The remaining notes are on the crystal's structure and ground state.", "r²SCAN leaves the 4f electron of trivalent Ce at the Fermi level, which can make an insulator a metal. A partly filled 4f shell has several states in r²SCAN, and a calculation can end in one that is up to 0.1 eV per atom above the lowest.", "The gap in r²SCAN is typically 20 to 30% too narrow, by our tests."], "caution": "The crystal's structure or ground state is in some doubt; see the notes after the results.", "values": {"sites": {"Na1": {"Vzz_1e21_V_per_m2": -0.74, "asymmetry": 0.23, "Vzz_axis": "towards a neighbouring S", "isotope": "23Na", "quadrupole_coupling_size_MHz": 1.85, "highest_NQR_line_MHz": 0.933}, "Na2": {"Vzz_1e21_V_per_m2": 0.34, "asymmetry": 0.1, "Vzz_axis": "at 60° to its shortest bond (to S)", "isotope": "23Na", "quadrupole_coupling_size_MHz": 0.849, "highest_NQR_line_MHz": 0.425}, "Na3": {"Vzz_1e21_V_per_m2": 0.39, "asymmetry": 0.69, "Vzz_axis": "towards a neighbouring S", "isotope": "23Na", "quadrupole_coupling_size_MHz": 0.979, "highest_NQR_line_MHz": 0.527}, "Ce": {"Vzz_1e21_V_per_m2": 3.98, "asymmetry": 0.22}, "S1": {"Vzz_1e21_V_per_m2": 0.39, "asymmetry": 0.56, "isotope": "33S", "quadrupole_coupling_size_MHz": 0.662, "highest_NQR_line_MHz": 0.348}, "S2": {"Vzz_1e21_V_per_m2": 0.27, "asymmetry": 0.2, "isotope": "33S", "quadrupole_coupling_size_MHz": 0.457, "highest_NQR_line_MHz": 0.23}}}, "structure": {"cell": {"a": 7.043, "b": 12.189, "c": 6.96, "beta": 109.84}, "sites": [["Na", "2a", 0, 0, 0], ["Na", "2d", 0, 0.5, 0.5], ["Na", "4g", 0, 0.3399, 0], ["Ce", "4h", 0, 0.1673, 0.5], ["S", "4i", 0.2239, 0, 0.7322], ["S", "8j", 0.2454, 0.1772, 0.2699]], "relaxed_in": "r²SCAN", "starting_structure": "a calculated one, made by putting other elements into a structure from the Materials Project or the Crystallography Open Database and relaxing it with the learned potential PET-OMat"}, "ground_state": {"method": "r²SCAN", "program": "dft", "energy_above_hull_meV_per_atom": 0, "magnetic_order": "none"}, "notes_on_the_results": {"notes": ["The remaining notes are on the crystal's structure and ground state.", "Its Ce comes out tetravalent, with no moment, which is doubtful in a compound without N, O, F or Cl: in our tests Ce was trivalent in all 30 such compounds that had a gap and a measured structure, though most of their formulas ask for that. So the real crystal, if it exists, may have moments on Ce, and then a narrower gap or none, whatever the method's usual error."]}, "run_times": {"this_property": ["r²SCAN single point with electric field gradients (12 atoms, 135 k-points): 68 s on 4 vCPUs (Intel Xeon)."]}}